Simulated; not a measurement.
{"formula": "Ba2LaAl2P4", "space_group": "C2/m", "property": "Bader charges", "method": {"name": "r²SCAN+rVV10, with Bader's analysis of the density", "program": "our DFT code", "known_error": "In our tests on over 100 crystals, our DFT code's and VASP's mean charges of an element differed by 0.01 e in the median, and by about 0.3 e at most, in perchlorates, where our DFT code's match a calculation with all the electrons."}, "notes": ["Sites are numbered by element in the order of the structure's list, and are given only where an element's atoms differ by 0.05 e or more.", "A Bader charge is not an oxidation state: in a salt it's usually smaller, and in an alloy it also counts how the atoms share the space.", "Our own script averages the atoms' charges, and gives any maximum of the density on a bond between two like atoms of a non-metal or metalloid to those atoms.", "Electrons between the atoms, as in an electride, count as an atom's unless the density has a maximum there."], "structure": {"cell": {"a": 15.54, "b": 4.15, "c": 7.604, "beta": 110.48}, "sites": [["Ba", "4i", 0.1283, 0, 0.5495], ["La", "2a", 0, 0, 0], ["Al", "4i", 0.3237, 0, 0.0168], ["P", "4i", 0.2109, 0, 0.1724], ["P", "4i", 0.4701, 0, 0.2496]], "relaxed_in": "r²SCAN+rVV10", "starting_structure": "a calculated one from the Alexandria database"}, "values": {"mean_charges_e": {"Ba": 1.29, "La": 1.63, "Al": 2.03, "P": -2.07}, "charges_of_unlike_sites_e": {"P1": -2.22, "P2": -1.91}, "mean_basin_volumes_Å3": {"Ba": 28.4, "La": 21.7, "Al": 7.1, "P": 34.2}}, "ground_state": {"method": "r²SCAN+rVV10", "program": "our DFT code", "energy_above_hull_meV_per_atom": 73, "magnetic_order": "none"}, "run_times": {"this_property": ["Our DFT code, r²SCAN+rVV10 single point with Bader charges (9 atoms, 432 k-points): 15 s on 16 vCPUs (AMD EPYC)."]}}